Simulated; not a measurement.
{"formula": "MgMnSi4O10", "space_group": "P4/ncc", "property": "Bader charges", "method": {"name": "r²SCAN+U (U = 1.7 eV on Mn), with Bader's analysis of the density", "program": "our DFT code", "known_error": "In our tests on over 100 crystals, our DFT code's and VASP's mean charges of an element differed by 0.01 e in the median, and by about 0.3 e at most, in perchlorates, where our DFT code's match a calculation with all the electrons."}, "notes": ["Sites are numbered by element in the order of the structure's list, and are given only where an element's atoms differ by 0.05 e or more.", "A Bader charge is not an oxidation state: in a salt it's usually smaller, and in an alloy it also counts how the atoms share the space.", "Our own script averages the atoms' charges, and gives any maximum of the density on a bond between two like atoms of a non-metal or metalloid to those atoms.", "The remaining notes are on the crystal's structure and ground state.", "In our tests on oxides of divalent Mn or Ni, the gap in r²SCAN with a U was mostly too narrow, by up to 1.8 eV.", "r²SCAN+U can choose the wrong magnetic order, or give one to a crystal that really has none."], "caution": "The crystal's structure or ground state is in some doubt; see the notes after the results.", "values": {"mean_charges_e": {"Mg": 1.78, "Mn": 1.57, "Si": 3.35, "O": -1.68}, "charges_of_unlike_sites_e": {"O1": -1.7, "O2": -1.71, "O3": -1.63}, "mean_basin_volumes_Å3": {"Mg": 5.2, "Mn": 13.4, "Si": 2.7, "O": 16.5}}, "structure": {"origin_choice": 2, "cell": {"a": 7.298, "c": 14.723}, "sites": [["Mg", "4b", 0.75, 0.25, 0], ["Mn", "4c", 0.25, 0.25, 0.0575], ["Si", "16g", 0.0117, 0.5935, 0.1446], ["O", "8f", 0.5618, 0.4382, 0.25], ["O", "16g", 0.0051, 0.1879, 0.8749], ["O", "16g", 0.0249, 0.6642, 0.4254]], "relaxed_in": "r²SCAN+U (U = 1.7 eV on Mn)", "starting_structure": "a calculated one from the Materials Project"}, "ground_state": {"method": "r²SCAN+U", "program": "our DFT code", "energy_above_hull_meV_per_atom": 70, "magnetic_order": "antiferromagnetic", "kind_of_order_is_decided_in_this_method": false}, "notes_on_the_results": {"notes": ["The remaining notes are on the crystal's structure and ground state.", "The magnetic order is undecided, since the lowest states are too close to rank with confidence.", "The gap depends on the order: in r²SCAN+U and on the same k-points, another state, with a net moment of 2.5 μB per formula unit, has a gap that is 0.07 eV narrower."]}, "run_times": {"this_property": ["Our DFT code, r²SCAN+U single point with Bader charges (64 atoms, 75 k-points, spin-polarised): 2.9 min on 16 vCPUs (Intel Xeon)."]}}